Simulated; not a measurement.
{"formula": "Li2MnRhO6", "space_group": "C2", "property": "refractive index and optical absorption", "method": {"name": "r²SCAN by independent particles, moved to HSE06's gap, without excitons, local fields, phonons or spin–orbit coupling", "program": "dft", "known_error": "We have no test on magnets, and in our tests on 54 other crystals with direct gaps over 1.2 eV, it missed the refractive index measured below the gap by 3% on average."}, "notes": ["The onsets share the error of HSE06's gap. In our tests on 44 magnetic insulators of 3d metals, HSE06 missed the measured gap, mostly an edge of absorption, by 0.7 eV on average, and was usually too wide.", "The remaining notes are on the crystal's structure and ground state.", "r²SCAN can choose the wrong magnetic order, or give one to a crystal that really has none."], "caution": "Some of these results are doubtful; see the notes after them.", "values": {"refractive_index_at_long_wavelengths": 2.97, "electronic_permittivity": 8.81, "refractive_index_at_589_nm": 2.95, "refractive_index_at_589_nm_by_polarisation": {"along b": 2.49, "perpendicular to the bc plane": 3.56, "along c": 3.43}, "birefringence_at_long_wavelengths": 0.621, "birefringence_at_589_nm": 1.077, "abbe_number": null, "onset_of_direct_absorption_at_1_per_μm_eV": 1.59, "onset_above_band_gap_eV": 0.23, "onset_of_direct_absorption_at_10_per_μm_eV": 1.69, "direct_absorption_at_589_nm_per_μm": 52, "efficiency_of_an_ideal_solar_cell_0.5_μm_thick_by_direct_absorption_percent": 24.9}, "structure": {"cell": {"a": 4.891, "b": 8.857, "c": 4.908, "beta": 105.75}, "sites": [["Li", "2a", 0, 0, 0], ["Li", "2a", 0, 0.3008, 0], ["Mn", "2b", 0, 0.4865, 0.5], ["Rh", "2b", 0, 0.8125, 0.5], ["O", "4c", 0.2015, 0.648, 0.7187], ["O", "4c", 0.2411, 0.3469, 0.7297], ["O", "4c", 0.2485, 0.459, 0.2737]], "relaxed_in": "r²SCAN", "starting_structure": "a calculated one from the Open Quantum Materials Database"}, "ground_state": {"method": "r²SCAN", "program": "dft", "energy_above_hull_meV_per_atom": 162, "magnetic_order": "antiferromagnetic"}, "notes_on_the_results": {"notes": ["Every transition is moved up by 1.00 eV, which makes the least direct gap 1.59 eV, as in HSE06. The band gap in HSE06 is 1.35 eV, and without phonons nothing is absorbed between the two.", "The transition across r²SCAN's least direct gap is weak: its Kane energy 2|p|²/m is 0.01 eV, as a mean over polarisations. No transition at that point up to 3.0 eV higher has a mean Kane energy of 1 eV. But absorption is strong just above that gap, so the transition across the least direct gap doesn't describe the edge.", "The polarisations' onsets lie close together: their spread, from where one reaches 1 per μm to where all do, is 0.07 eV.", "Up to 9 eV, the mean ε₂, smoothed by 0.1 eV, has peaks of 13 at 2.1 eV, 4.5 at 4.1 eV and 9.0 at 6.6 eV.", "Light of 589 nm lies above the direct gap, so the index there is the real part of a complex one, which we haven't tested and which can change fast with the wavelength. The mean index doesn't rise from 656 nm to 486, where it is 3.25 and 2.28, so it has no Abbe number.", "Sunlight (AM1.5G) offers 34.6 mA/cm² above the band gap of 1.35 eV, of which a film 500 nm thick on a mirror, with no reflection at its front, absorbs 25.8 by direct transitions. With only the radiative loss of a perfect absorber with that gap, a film's efficiency would be 24.9%. That is as uncertain as the absorption near the edge.", "The shift exceeds the gap that it corrects, so the strength of the absorption near the edge is uncertain. Where that absorption is strong, the index is uncertain too, even at long wavelengths. In a magnet one shift for all transitions is crude, and those within an ion's own shell, which colour many such crystals, are missing.", "HSE06 can hold up moments and open a false gap in a compound of a 4d or 5d metal that is really a metal, as many ruthenates and molybdates are.", "The remaining notes are on the crystal's structure and ground state.", "Without a U, the gap in r²SCAN of a compound with moments on an open d shell can be several times too narrow.", "The ground state leaves out spin–orbit coupling, which is strong on Rh, and can change or remove the moments, and with them the order and any gap."]}, "run_times": {"this_property": ["HSE06 single point with band energies (20 atoms, 45 k-points, bands at 8 k-points, spin-polarised): 77 s on 16 vCPUs (Intel Xeon).", "r²SCAN single point with independent-particle optics (20 atoms, 225 k-points, 144 bands, k·p interpolation between the k-points, spin-polarised): 2.3 min on 16 vCPUs (Intel Xeon).", "r²SCAN single point with independent-particle optics (20 atoms, 225 k-points, 1 k-point for the optics, 45 empty bands, spin-polarised): 79 s on 16 vCPUs (Intel Xeon).", "Together these used 79 vCPU-minutes."]}}